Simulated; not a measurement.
{"formula": "HfTiC", "space_group": "Pmmn", "property": "relaxed structure and formation energy", "method": {"name": "r²SCAN", "program": "dft", "known_error": "On alloys and other crystals with few anions or none in our tests, it missed measured formation enthalpies by 0.05 eV per atom and volumes by 1.5% on average. Its competing phases and elements may have used any of our builds. Put on one zero, their energies agreed within 0.13 meV per atom in nine of ten, but about one magnetic run in fifty ended in another state."}, "notes": ["A learned potential took the relaxation's first steps, and DFT finished it. No distortion of lower symmetry was looked for, except any that an order of spins or orbitals brings, so the crystal may be unstable against one.", "The values with spin–orbit coupling rest on a further run, with no atom moved. All the others leave it out.", "The hull is built from a list of measured and predicted phases of these elements, in the same method. Most of those were relaxed by a learned potential and then loosely by DFT, which in a few left the potential's cell as it was.", "In our tests the cohesive energies of 22 transition metals missed by 0.4 eV per atom on average, and a compound carries its elements' errors in proportion.", "The states at the Fermi level are averaged over about 0.1 eV.", "The formation energy is relative to hcp Hf, ω-Ti (lower in r²SCAN than its usual form) and graphite.", "Our list of phases has no other structure of this formula, so none was compared."], "values": {"formation_energy_eV_per_atom": -0.704, "energy_above_hull_meV_per_atom": 63, "cohesive_energy_eV_per_atom": 6.92, "band_gap_eV": 0.0, "states_at_fermi_level_per_eV_per_atom": 0.55, "unenhanced_sommerfeld_coefficient_mJ_per_K2_per_mol_of_atoms": 1.31, "density_g_per_cm3": 8.9, "volume_Å3_per_atom": 14.83, "magnetic_order": "none", "formation_energy_with_spin_orbit_eV_per_atom": -0.706, "band_gap_with_spin_orbit_eV": 0.0, "states_at_fermi_level_with_spin_orbit_per_eV_per_atom": 0.56, "dimensions_of_bonding": 3, "is_polar": false, "nearest_neighbours_Å": {"Ti–C": 2.14, "Hf–C": 2.22}, "neighbours": {"Hf": "2 C at 2.22 Å (92° apart), 6 Ti (1 at 2.98, 4 at 3.17 and 1 at 3.54 Å) and 6 Hf (2 at 3.21 and 4 at 3.23 Å)", "Ti": "4 C (2 at 2.14 and 2 at 2.16 Å), 6 Ti (4 at 2.95 and 2 at 3.21 Å) and 6 Hf (1 at 2.98, 4 at 3.17 and 1 at 3.54 Å)", "C": "4 Ti (2 at 2.14 and 2 at 2.16 Å) and 2 Hf at 2.22 Å [CTi₄Hf₂ octahedron, angles 86 to 96°]"}, "lowest_mixture_of_other_formulas": [{"formula": "Hf3C2", "space_group": "Fddd", "share_of_atoms": 0.463, "formation_energy_eV_per_atom": -0.929, "structure_is_from": "Alexandria"}, {"formula": "Ti3C2", "space_group": "Fddd", "share_of_atoms": 0.37, "formation_energy_eV_per_atom": -0.903, "structure_is_from": "Alexandria"}, {"formula": "HfTi2", "space_group": "P6/mmm", "share_of_atoms": 0.167, "formation_energy_eV_per_atom": -0.017, "structure_is_from": "OQMD"}], "energy_above_that_mixture_meV_per_atom": 63}, "structure": {"origin_choice": 2, "cell": {"a": 3.205, "b": 4.26, "c": 6.516}, "sites": [["Hf", "2a", 0.25, 0.25, 0.1402], ["Ti", "2a", 0.25, 0.25, 0.5975], ["C", "2b", 0.25, 0.75, 0.6239]], "relaxed_in": "r²SCAN", "before_relaxation": {"source": "a calculated one from the Alexandria database", "space_group": "Pmmn", "origin_choice": 2, "cell": {"a": 3.213, "b": 4.278, "c": 6.527}, "sites": [["Hf", "2a", 0.25, 0.25, 0.1405], ["Ti", "2a", 0.25, 0.25, 0.5977], ["C", "2b", 0.25, 0.75, 0.6241]]}}, "notes_on_the_results": {"notes": ["Through its 4 C, Ti shares edges with 4 Ti, and corners with 4 Ti (Ti–C–Ti 96 to 171°). That count leaves out Hf.", "No lower state came from starting with parallel or opposed spins."]}, "run_times": {"relaxation_and_ground_state": ["The learned potential PET-MAD, first guess at the structure, which DFT may not use (6 atoms): 13 s on 4 vCPUs (AMD EPYC).", "r²SCAN single point, 10 runs: from 8 s (6 atoms, 336 k-points, light settings) to 23 s (12 atoms, 168 k-points, spin-polarised, light settings) on 4 vCPUs (AMD EPYC), summing to 2.5 min.", "r²SCAN single point, 3 runs (12 atoms, spin-polarised, light settings): from 10 s (168 k-points) to 13 s (180 k-points) on 16 vCPUs (AMD EPYC), summing to 35 s.", "r²SCAN relaxation (6 atoms, 384 k-points, 6 steps): 17 s on 4 vCPUs (AMD EPYC).", "r²SCAN relaxation (6 atoms, 1,008 k-points, 4 steps): 13 s on 16 vCPUs (AMD EPYC).", "r²SCAN single point with band energies (6 atoms, 500 k-points, bands at 414 k-points): 10 s on 16 vCPUs (AMD EPYC).", "r²SCAN single point with density of states (6 atoms, 315 k-points, 2,520-point k-mesh for the density of states): 15 s on 4 vCPUs (AMD EPYC).", "r²SCAN+SOC single point with density of states (6 atoms, 315 k-points, 2,520-point k-mesh for the density of states): 25 s on 16 vCPUs (AMD EPYC).", "Together these used 35 vCPU-minutes."]}}